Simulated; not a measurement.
{"formula": "Mg4IrCu2", "space_group": "R-3m", "property": "relaxed structure and formation energy", "method": {"name": "r²SCAN", "program": "dft", "known_error": "On alloys and other crystals with few anions or none in our tests, it missed measured formation enthalpies by 0.05 eV per atom and volumes by 1.5% on average. Its competing phases and elements may have used any of our builds. Put on one zero, their energies agreed within 0.13 meV per atom in nine of ten, but about one magnetic run in fifty ended in another state."}, "notes": ["A learned potential took the relaxation's first steps, and DFT finished it. No distortion of lower symmetry was looked for, except any that an order of spins or orbitals brings, so the crystal may be unstable against one.", "The values with spin–orbit coupling rest on a further run, with no atom moved. All the others leave it out.", "The hull is built from a list of measured and predicted phases of these elements, in the same method. Most of those were relaxed by a learned potential and then loosely by DFT, which in a few left the potential's cell as it was.", "In our tests the cohesive energies of 22 transition metals missed by 0.4 eV per atom on average, and a compound carries its elements' errors in proportion.", "The states at the Fermi level are averaged over about 0.1 eV.", "A label such as Mg1 counts that element's sites, in the structure's order.", "The formation energy is relative to hcp Mg, fcc Ir and fcc Cu.", "Our list of phases has no other structure of this formula, so none was compared."], "values": {"formation_energy_eV_per_atom": -0.155, "energy_above_hull_meV_per_atom": 99, "cohesive_energy_eV_per_atom": 3.26, "band_gap_eV": 0.0, "states_at_fermi_level_per_eV_per_atom": 0.41, "unenhanced_sommerfeld_coefficient_mJ_per_K2_per_mol_of_atoms": 0.96, "density_g_per_cm3": 5.88, "volume_Å3_per_atom": 16.82, "magnetic_order": "none", "formation_energy_with_spin_orbit_eV_per_atom": -0.148, "band_gap_with_spin_orbit_eV": 0.0, "states_at_fermi_level_with_spin_orbit_per_eV_per_atom": 0.42, "dimensions_of_bonding": 3, "is_polar": false, "nearest_neighbours_Å": {"Mg–Cu": 2.57, "Mg–Ir": 2.7}, "neighbours": {"Mg1": "1 Ir at 2.70 Å, 4 Cu (3 at 2.75 and 1 at 2.76 Å) and 6 Mg (3 at 3.03 and 3 at 3.07 Å)", "Mg2": "4 Cu (1 at 2.57 and 3 at 2.61 Å), 3 Ir at 2.71 Å and 3 Mg at 3.07 Å", "Ir": "8 Mg (2 at 2.70 and 6 at 2.71 Å) and 6 Cu at 3.00 Å", "Cu": "8 Mg at 2.57 to 2.76 Å and 3 Ir at 3.00 Å"}, "lowest_mixture_of_other_formulas": [{"formula": "Mg3Ir", "space_group": "P6_3cm", "share_of_atoms": 0.571, "formation_energy_eV_per_atom": -0.35, "structure_is_from": "the Materials Project"}, {"formula": "MgCu2", "space_group": "Fd-3m", "share_of_atoms": 0.429, "formation_energy_eV_per_atom": -0.126, "structure_is_from": "the Materials Project"}], "energy_above_that_mixture_meV_per_atom": 99}, "structure": {"cell": {"a": 4.382, "c": 21.231}, "sites": [["Mg", "6c", 0, 0, 0.1273], ["Mg", "6c", 0, 0, 0.3786], ["Ir", "3a", 0, 0, 0], ["Cu", "6c", 0, 0, 0.2573]], "relaxed_in": "r²SCAN", "before_relaxation": {"source": "a calculated one from the Alexandria database", "space_group": "R-3m", "cell": {"a": 4.42, "c": 21.437}, "sites": [["Mg", "6c", 0, 0, 0.1274], ["Mg", "6c", 0, 0, 0.3784], ["Ir", "3a", 0, 0, 0], ["Cu", "6c", 0, 0, 0.2568]]}}, "notes_on_the_results": {"notes": ["No lower state came from starting with parallel or opposed spins."]}, "run_times": {"relaxation_and_ground_state": ["The learned potential PET-MAD, first guess at the structure, which DFT may not use (7 atoms): 11 s on 4 vCPUs (AMD EPYC).", "r²SCAN single point, 7 runs: from 9 s (7 atoms, 256 k-points, light settings) to 26 s (14 atoms, 128 k-points, spin-polarised, light settings) on 4 vCPUs (Intel Xeon), summing to 1.7 min.", "r²SCAN single point, 2 runs (14 atoms, 128 k-points, spin-polarised, light settings): 10 to 15 s each on 16 vCPUs (Intel Xeon).", "r²SCAN relaxation (7 atoms, 392 k-points, 5 steps): 18 s on 4 vCPUs (Intel Xeon).", "r²SCAN single point with band energies (7 atoms, 392 k-points, bands at 213 k-points): 37 s on 4 vCPUs (Intel Xeon).", "r²SCAN single point with density of states (7 atoms, 196 k-points, 1,568-point k-mesh for the density of states): 18 s on 4 vCPUs (Intel Xeon).", "r²SCAN+SOC single point with density of states (7 atoms, 196 k-points, 1,568-point k-mesh for the density of states): 23 s on 16 vCPUs (Intel Xeon).", "Together these used 25 vCPU-minutes."]}}